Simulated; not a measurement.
{"formula": "La3NpO4Cl4", "space_group": "P4mm", "property": "band gap", "method": {"name": "HSE06, without phonons or spin–orbit coupling", "program": "dft", "known_error": "We have no test on such magnets, and in our tests on four magnetic dioxides of actinides HSE06 missed the measured gap by 0.3 eV on average."}, "notes": ["The least direct gap is taken within one spin.", "HSE06's band edges were sought on its k-mesh, at points where the ground state's bands lie at or near their edges, and where its own levels pointed to a narrower gap. So a place that symmetry doesn't fix is usually taken from those bands, and is only rough.", "Spin–orbit coupling, which is left out, splits a partly filled f shell, and may change this gap markedly.", "Coordinates of k are in the reciprocal axes of the conventional cell.", "The remaining notes are on the crystal's structure and ground state.", "A partly filled 5f shell has several states in r²SCAN, and a calculation can end in one that is up to 0.1 eV per atom above the lowest, with another gap and another ranking of the magnetic orders.", "The ground state's moments on neptunium are the spins alone, without the orbital moments that spin–orbit coupling brings. The real moments on neptunium, and their order, may be quite different, or they may vanish.", "r²SCAN puts the filled 5f levels of neptunium too high and the empty ones too low, so the real gap may be much wider than r²SCAN's, as it was by 1.5 to 2 eV in our tests of three dioxides.", "r²SCAN can choose the wrong magnetic order, or give one to a crystal that really has none."], "caution": "Some of these results are doubtful; see the notes after them.", "values": {"band_gap_eV": 2.7, "gap_type": "indirect", "valence_top_at": "near k = (0.5, 0.33, 0.5)", "conduction_bottom_at": "Γ", "least_direct_gap_eV": 2.94, "least_direct_gap_at": "Γ", "band_gap_with_spin_orbit_eV": null}, "structure": {"cell": {"a": 4.092, "c": 13.871}, "sites": [["La", "1a", 0, 0, 0], ["La", "1a", 0, 0, 0.4951], ["La", "1b", 0.5, 0.5, 0.6716], ["Np", "1b", 0.5, 0.5, 0.1747], ["O", "2c", 0.5, 0, 0.0884], ["O", "2c", 0.5, 0, 0.5837], ["Cl", "1a", 0, 0, 0.2677], ["Cl", "1a", 0, 0, 0.7699], ["Cl", "1b", 0.5, 0.5, 0.3978], ["Cl", "1b", 0.5, 0.5, 0.9034]], "relaxed_in": "r²SCAN", "starting_structure": "a calculated one, made by putting other elements into a structure from the Materials Project or the Crystallography Open Database and relaxing it with the learned potential PET-OMat"}, "ground_state": {"method": "r²SCAN", "program": "dft", "energy_above_hull_meV_per_atom": 18, "band_gap_eV": 0.99, "band_gap_with_spin_orbit_eV": 0.49, "magnetic_order": "ferromagnetic", "kind_of_order_is_decided_in_this_method": false}, "notes_on_the_results": {"notes": ["Both edges belong to the majority spin.", "HSE06's state is the lower of two that were found with the d or f orbitals filled differently, by 7 meV per atom.", "HSE06 with spin–orbit coupling isn't set up here for magnets. The change that the coupling makes in r²SCAN would leave a gap of 2.20 eV, but what it does to this partly filled shell there needn't hold in HSE06."]}, "run_times": {"this_property": ["HSE06 single point with band energies, 2 runs (12 atoms, 36 k-points, bands at 5 k-points, spin-polarised): 6.8 to 8.1 min each on 16 vCPUs (AMD EPYC).", "PBEsol+U single point, 2 runs (12 atoms, 12 k-points, spin-polarised): 9 to 11 s each on 4 vCPUs (AMD EPYC).", "PBEsol+U search for the lowest filling of the orbitals (12 atoms, 12 k-points, spin-polarised, light settings): 2.4 min on 4 vCPUs (Intel Xeon).", "Together these used 4.1 vCPU-hours."]}}